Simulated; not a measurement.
{"formula": "C13H13FN2O3", "space_group": "P-1", "property": "effective masses", "method": {"name": "r²SCAN+rVV10 without spin–orbit coupling or phonons, as the bare bands' conductivity masses, averaged over each edge's carriers at 300 K", "program": "The DFT code and BoltzTraP2 26.3.1"}, "notes": ["A carrier's mass is the harmonic mean over directions.", "The distance to the next band is the least at one k-point, among the states within 0.1 eV of the edge.", "A density-of-states mass gives the effective density of states at 300 K, and can lie under the conductivity mass where a band isn't parabolic.", "Values are capped at 50 mₑ. A heavier mass is only rough, and the interpolation's noise can make it far too light.", "Coordinates of k are in the reciprocal axes of the conventional cell.", "The remaining notes are on the crystal's structure and ground state.", "In a crystal of molecules, the gap in r²SCAN+rVV10 was typically 35 to 45% narrower than by G₀W₀ in our tests."], "values": {"electron_mass_mₑ": 30, "electron_masses_by_direction_mₑ": {"at 2° from [1−10]": 14, "at 8° from [110]": "over 50", "at 5° from the normal to the ab plane": "over 50"}, "electron_density_of_states_mass_mₑ": 11, "effective_density_of_conduction_states_at_300_K_per_cm3": 9.6e+20, "conduction_bottom_at": "zone-boundary point k = (0, 0.5, 0)", "distance_to_the_next_conduction_band_eV": 0.01, "hole_mass_mₑ": 7.6, "hole_masses_by_direction_mₑ": {"at 3° from a": 3.5, "at 7° from the normal to the ac plane": 11, "at 11° from c": 45}, "hole_density_of_states_mass_mₑ": 5.7, "effective_density_of_valence_states_at_300_K_per_cm3": 3.4e+20, "valence_top_at": "zone-boundary point k = (0.5, 0.5, 0.5)", "distance_to_the_next_valence_band_eV": 0.25}, "structure": {"cell": {"a": 6.808, "b": 7.765, "c": 12.477, "alpha": 82.39, "beta": 79.94, "gamma": 69.16}, "sites": [["C", "2i", 0.0357, 0.3309, 0.2786], ["C", "2i", 0.0782, 0.4445, 0.1901], ["C", "2i", 0.1206, 0.8494, 0.3722], ["C", "2i", 0.1103, 0.1377, 0.2807], ["C", "2i", 0.2031, 0.3609, 0.0972], ["C", "2i", 0.2336, 0.0579, 0.1868], ["C", "2i", 0.2164, 0.6413, 0.9843], ["C", "2i", 0.2246, 0.917, 0.8721], ["C", "2i", 0.2774, 0.1693, 0.0963], ["C", "2i", 0.2852, 0.7233, 0.8862], ["C", "2i", 0.4129, 0.6133, 0.7966], ["C", "2i", 0.4085, 0.2418, 0.4788], ["C", "2i", 0.4309, 0.384, 0.3878], ["H", "2i", 0.0703, 0.7999, 0.4542], ["H", "2i", 0.0103, 0.5931, 0.1943], ["H", "2i", 0.0434, 0.8145, 0.3125], ["H", "2i", 0.1189, 0.7278, 0.0488], ["H", "2i", 0.2926, 0.7893, 0.3517], ["H", "2i", 0.2953, 0.9092, 0.184], ["H", "2i", 0.2778, 0.4767, 0.3661], ["H", "2i", 0.3495, 0.3864, 0.9378], ["H", "2i", 0.3689, 0.1077, 0.0224], ["H", "2i", 0.3256, 0.3087, 0.5534], ["H", "2i", 0.3181, 0.1629, 0.4579], ["H", "2i", 0.4356, 0.8536, 0.5056], ["H", "2i", 0.4817, 0.5326, 0.5934], ["O", "2i", 0.0556, 0.0457, 0.3739], ["O", "2i", 0.4499, 0.7162, 0.7062], ["O", "2i", 0.4792, 0.4433, 0.8025], ["N", "2i", 0.1756, 0.0769, 0.8599], ["N", "2i", 0.2602, 0.4601, 0.0023], ["F", "2i", 0.0837, 0.5915, 0.6303]], "relaxed_in": "r²SCAN+rVV10", "starting_structure": "a measured one from the Crystallography Open Database"}, "ground_state": {"method": "r²SCAN+rVV10", "program": "dft", "energy_above_hull_meV_per_atom": 275, "magnetic_order": "none"}, "notes_on_the_results": {"notes": ["Electrons, whose edge lies at the zone-boundary point k = (0, 0.5, 0): 13.6 mₑ at 2° from [1−10], 51 at 8° from [110] and 160 at 5° from the normal to the ab plane, with a harmonic mean of 30.2. Their density-of-states mass, with all bands and valleys, is 11.3 mₑ. At the edge's own wavevector, the next band lies 0.11 eV higher. Among the states within 0.1 eV of the edge, that vertical distance falls to about 0.01 eV.", "The remaining notes are on the crystal's structure and ground state.", "Its volume ends 10% smaller and its cell's c ends 7% shorter than in the measured structure from which it began. The calculation leaves out thermal and zero-point expansion."], "on_the_method": {"known_error": "We have no test on crystals of molecules or on bands as narrow as its electrons' and holes', whose masses depend strongly on the functional, and whose real carriers often hop as small polarons."}}, "run_times": {"this_property": ["r²SCAN+rVV10 single point with band energies, 4 runs (64 atoms, 18 k-points): from 19 s (bands at 46 k-points) to 69 s (bands at 291 k-points) on 16 vCPUs (AMD EPYC), summing to 2.9 min.", "BoltzTraP2, band interpolation and Boltzmann transport (64 atoms, 4 bands, 297 irreducible k-points): 2 s on 4 vCPUs (Intel Xeon).", "Together these used 47 vCPU-minutes."]}}